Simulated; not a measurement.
{"material": "amorphous Tm₀.₈Y₀.₂O₁.₅ on monolayer WS₂", "family": "amorphous insulators on monolayer channels", "design": {"channel": "WS2", "host": "Tm", "guest": "Y", "share": 0.2, "nitrogen": 0}, "what": "one periodic stack of amorphous Tm₀.₈Y₀.₂O₁.₅ and monolayer WS₂, with two interfaces", "formula": "Tm35W12Y9H8O70S24", "method": "A stack is periodic, with one perfect trigonal prismatic sheet of 12 formula units between the two faces of a film of the insulator. The film was melted and quenched alone by the learned potential PET-MAD, with every mass set to 25 u, and four hydrogens on each face, which extra anions balance (two H₂O in an oxide). Restraints kept it within 21 Å, the anions apart, and each hydrogen on an anion near its face. That potential, with D3's dispersion, laid the sheet on the film and set the stack's height. Then r²SCAN+rVV10 relaxed its atoms for up to about eight steps at Γ, and r²SCAN at one other k-point lined up the sheet and the film's middle by the potentials at their atoms. The insulator's edges are medians over 6 cells of the glass alone, which PET-MAD quenched and r²SCAN relaxed. They are from PBE0 with 1/ε∞ of exact exchange, in one snapshot of PET-MAD's zero-point and 300 K vibrations. The sheet is cut from the 2H crystal, as r²SCAN+rVV10 relaxes that. Its edges are the free sheet's in HSE06, each moved as spin–orbit coupling moves r²SCAN's. The code is our DFT code, but for the crystal, the spin–orbit shifts and the glass's ε∞, which are VASP's.", "check_against_measurements": {"summary": "This method failed its check, against 20 barriers for holes by photoemission on MoS₂ and WS₂ of one or more layers. A change of insulator was 1.31 eV off (root mean square), where 0.5 was allowed and predicting no change gives 1.28. The values were 1.0 eV off, and the worst, one each of TiO₂ and ZnO, 2.5 eV. Three changes of channel on silica were 0.95 eV off, against 0.57. Six conduction edges by internal photoemission were from 0.4 eV too low to 1.4 eV too high. These figures are from before hydrogen was tethered to the anions in the melt. The channel's gap, which the barrier for electrons subtracts, is unchecked, as are the density, the permittivity and the bonds.", "properties": {}}, "known_limit": "Where our DFT code holds a lanthanide's 4f shell in the core, it uses pslibrary's PAW files with an added f projector. That projector was set by agreement with VASP, so a repeat in VASP isn't wholly independent.", "caveats": ["The barriers rest on the dipoles of the film's faces, which the potential and the assumed amount of hydrogen set, and the standard errors leave that out. The potential feels no long-range field, and nothing keeps a film unpolarised. So a stack's barriers are for the film's middle, between faces whose own can differ by 2 eV. An insulator that is grown on a sheet may meet it quite differently, and its screening of the sheet's gap isn't included.", "A stack has a gap if r²SCAN gives it over 0.3 eV at its one k-point. The others are averaged in, and the mean is unsound if they are the majority.", "The learned potential treated Tm as Lu. DFT has Tm with its 4f shell in the core, so the edges leave out any 4f levels.", "By our own rule, a cell is partly crystallised if its cations' strongest Bragg peak is over half a perfect crystal's. Glassy ones have 0.15 to 0.4 of it, and some lie between.", "The hybrid's gaps of these glasses can miss those of real films by about 2 eV either way. Silica's is 9.9 eV against a measured 8.9 (Afanas'ev and Stesmans, 2000).", "The quick quench leaves defects in some films, such as molecules of water, or silicon with under four anions."], "this_stack": {"electron_barrier_ev": 3.085, "hole_barrier_ev": 0.525, "r2scan_gap_at_one_k_point_ev": 1.392}, "mean_of_all_stacks": {"electron_barrier_ev": 3.063, "hole_barrier_ev": 0.546, "percent_with_a_gap": 100.0}, "partly_crystallised": false, "strongest_bragg_peak_of_the_cations": 0.39, "closest_pair_across_without_hydrogen": {"atoms": "S–O", "angstrom": 2.92}, "hydrogens_on_no_anion": 0, "oxygens_with_two_or_more_hydrogens": 0, "quench_ps": 14.7, "structure_from_learned_potential": {"lattice_angstrom": [[10.97, 0.0, 0.0], [-5.485, 9.5, 0.0], [0.0, 0.0, 24.367]], "sites_fractional": [["W", 0.1697, 0.6608, 0.0598], ["S", 0.8376, 0.328, 0.9962], ["S", 0.8378, 0.3261, 0.1232], ["W", 0.3366, 0.9921, 0.0594], ["S", 0.0024, 0.6603, 0.9963], ["S", 0.0035, 0.6593, 0.1248], ["W", 0.1708, 0.1595, 0.0592], ["S", 0.8373, 0.8248, 0.9972], ["S", 0.8361, 0.8269, 0.1252], ["W", 0.3361, 0.4921, 0.0605], ["S", 0.0036, 0.1589, 0.9946], ["S", 0.0022, 0.1571, 0.1222], ["W", 0.5023, 0.8272, 0.0603], ["S", 0.1708, 0.4936, 0.9957], ["S", 0.1687, 0.4935, 0.123], ["W", 0.5036, 0.3268, 0.0603], ["S", 0.1697, 0.992, 0.9955], ["S", 0.1716, 0.9937, 0.1232], ["W", 0.67, 0.6588, 0.0616], ["S", 0.3377, 0.3274, 0.9959], ["S", 0.3356, 0.3255, 0.1246], ["W", 0.8354, 0.992, 0.0593], ["S", 0.5029, 0.6595, 0.9977], ["S", 0.5023, 0.6611, 0.1249], ["W", 0.6703, 0.159, 0.0594], ["S", 0.3363, 0.8258, 0.9952], ["S", 0.3356, 0.8265, 0.1242], ["W", 0.8369, 0.494, 0.0607], ["S", 0.5036, 0.1601, 0.9955], ["S", 0.5038, 0.1587, 0.1233], ["W", 0.0037, 0.8259, 0.0609], ["S", 0.6704, 0.4936, 0.9966], ["S", 0.6704, 0.4921, 0.125], ["W", 0.0036, 0.3256, 0.0589], ["S", 0.6687, 0.9917, 0.9952], ["S", 0.6702, 0.9936, 0.1237], ["O", 0.337, 0.9859, 0.4809], ["O", 0.0499, 0.9735, 0.8602], ["Tm", 0.669, 0.4432, 0.2714], ["O", 0.934, 0.2062, 0.3458], ["Y", 0.1551, 0.019, 0.4404], ["Tm", 0.1866, 0.7007, 0.848], ["O", 0.8139, 0.4176, 0.6133], ["Tm", 0.2282, 0.0055, 0.8093], ["O", 0.302, 0.7432, 0.3867], ["O", 0.0439, 0.7906, 0.4393], ["Tm", 0.5613, 0.737, 0.8248], ["O", 0.9195, 0.0087, 0.7483], ["Tm", 0.9773, 0.4281, 0.2687], ["Y", 0.3247, 0.7758, 0.2961], ["O", 0.5719, 0.9104, 0.6969], ["Y", 0.6078, 0.0958, 0.2895], ["O", 0.3659, 0.5752, 0.5774], ["O", 0.9584, 0.7815, 0.6754], ["Tm", 0.4567, 0.3697, 0.4736], ["O", 0.9883, 0.0879, 0.4454], ["Tm", 0.0867, 0.6209, 0.4184], ["O", 0.2546, 0.9999, 0.7214], ["O", 0.2614, 0.3292, 0.315], ["O", 0.7118, 0.7591, 0.4055], ["O", 0.9617, 0.2695, 0.799], ["Tm", 0.5868, 0.0591, 0.5199], ["O", 0.3098, 0.3004, 0.5339], ["O", 0.5917, 0.4232, 0.7138], ["Tm", 0.7172, 0.972, 0.6281], ["Tm", 0.4537, 0.9656, 0.4115], ["Y", 0.3404, 0.1338, 0.5739], ["O", 0.3817, 0.5153, 0.4475], ["Tm", 0.1509, 0.8104, 0.5309], ["O", 0.5206, 0.8449, 0.4692], ["O", 0.8311, 0.491, 0.4518], ["Tm", 0.2137, 0.4842, 0.5046], ["O", 0.6707, 0.7312, 0.6434], ["O", 0.681, 0.6978, 0.8895], ["Tm", 0.961, 0.0831, 0.5317], ["Tm", 0.7427, 0.6344, 0.7143], ["Tm", 0.6965, 0.316, 0.6884], ["O", 0.0957, 0.3836, 0.6682], ["O", 0.0641, 0.4077, 0.4361], ["Tm", 0.7507, 0.4496, 0.5352], ["Tm", 0.8633, 0.7914, 0.5974], ["Y", 0.2014, 0.4328, 0.7477], ["O", 0.0897, 0.0609, 0.3519], ["O", 0.1969, 0.5822, 0.255], ["O", 0.8424, 0.4828, 0.2316], ["O", 0.2702, 0.7208, 0.6834], ["O", 0.8213, 0.1834, 0.2448], ["Tm", 0.384, 0.259, 0.7118], ["O", 0.5344, 0.8845, 0.5816], ["Tm", 0.0227, 0.124, 0.8167], ["Tm", 0.8158, 0.9789, 0.3787], ["O", 0.1064, 0.3157, 0.2297], ["Tm", 0.5503, 0.7277, 0.5333], ["O", 0.9813, 0.5075, 0.3467], ["O", 0.8195, 0.9218, 0.2932], ["O", 0.364, 0.446, 0.6857], ["O", 0.6344, 0.5554, 0.5113], ["O", 0.863, 0.5172, 0.7331], ["Tm", 0.622, 0.781, 0.2617], ["Tm", 0.8239, 0.7045, 0.4641], ["O", 0.4207, 0.6309, 0.7607], ["O", 0.4412, 0.6607, 0.3128], ["Y", 0.7542, 0.0687, 0.7504], ["O", 0.437, 0.2014, 0.806], ["Tm", 0.4445, 0.6789, 0.6747], ["O", 0.1149, 0.561, 0.7817], ["O", 0.711, 0.2913, 0.8774], ["O", 0.7871, 0.1268, 0.5582], ["Tm", 0.3282, 0.4831, 0.2566], ["O", 0.683, 0.2167, 0.7703], ["O", 0.2731, 0.9196, 0.5993], ["Y", 0.1365, 0.283, 0.3912], ["Tm", 0.8264, 0.3263, 0.3982], ["O", 0.3853, 0.0057, 0.3324], ["O", 0.3313, 0.2238, 0.4094], ["Tm", 0.0059, 0.1145, 0.2769], ["Tm", 0.3064, 0.1531, 0.3199], ["O", 0.4902, 0.173, 0.6537], ["O", 0.9335, 0.0064, 0.6209], ["O", 0.5128, 0.892, 0.2442], ["O", 0.5636, 0.561, 0.2476], ["O", 0.3563, 0.6535, 0.8733], ["O", 0.6386, 0.9593, 0.8249], ["O", 0.785, 0.1707, 0.67], ["Y", 0.8818, 0.4139, 0.8106], ["Tm", 0.4903, 0.7051, 0.3988], ["Tm", 0.076, 0.686, 0.7185], ["Tm", 0.0638, 0.0104, 0.6895], ["O", 0.0713, 0.3105, 0.5546], ["Tm", 0.558, 0.0979, 0.8409], ["Tm", 0.3883, 0.9442, 0.6704], ["O", 0.9662, 0.5945, 0.8711], ["O", 0.687, 0.3033, 0.3317], ["O", 0.2033, 0.2188, 0.7694], ["Tm", 0.2461, 0.3675, 0.6137], ["O", 0.103, 0.9923, 0.5309], ["O", 0.2343, 0.1771, 0.6431], ["O", 0.5522, 0.2516, 0.5277], ["O", 0.3428, 0.9268, 0.8479], ["O", 0.9194, 0.6776, 0.5445], ["O", 0.6059, 0.9402, 0.3552], ["O", 0.1691, 0.6432, 0.5019], ["O", 0.1686, 0.0665, 0.2479], ["O", 0.7378, 0.7137, 0.789], ["O", 0.4938, 0.2303, 0.2521], ["Y", 0.8947, 0.7474, 0.8522], ["O", 0.6633, 0.1387, 0.4405], ["O", 0.7833, 0.8514, 0.5277], ["Tm", 0.9274, 0.3119, 0.6128], ["O", 0.0818, 0.79, 0.793], ["H", 0.1882, 0.0546, 0.2104], ["H", 0.0791, 0.3101, 0.1919], ["H", 0.8076, 0.1782, 0.2056], ["H", 0.457, 0.2097, 0.2152], ["H", 0.4951, 0.2985, 0.8157], ["H", 0.3603, 0.6291, 0.9109], ["H", 0.7342, 0.3293, 0.9138], ["H", 0.6595, 0.6949, 0.9277]]}, "structure_after_r2scan": {"lattice_angstrom": [[10.97, 0.0, 0.0], [-5.485, 9.5, 0.0], [0.0, 0.0, 24.367]], "sites_fractional": [["W", 0.2007, 0.6363, 0.0601], ["S", 0.8682, 0.3025, 0.9953], ["S", 0.8681, 0.3034, 0.1237], ["W", 0.3674, 0.9681, 0.06], ["S", 0.0347, 0.6353, 0.9957], ["S", 0.0336, 0.6343, 0.1253], ["W", 0.2002, 0.1341, 0.0594], ["S", 0.8685, 0.8001, 0.9957], ["S", 0.8671, 0.8018, 0.1246], ["W", 0.3663, 0.4671, 0.0605], ["S", 0.0338, 0.1348, 0.9946], ["S", 0.0321, 0.1317, 0.1232], ["W", 0.5324, 0.8024, 0.0604], ["S", 0.2007, 0.4685, 0.9957], ["S", 0.2014, 0.4703, 0.1238], ["W", 0.5343, 0.3021, 0.0599], ["S", 0.2005, 0.9671, 0.9952], ["S", 0.2011, 0.9679, 0.1241], ["W", 0.7001, 0.6346, 0.0605], ["S", 0.3672, 0.3016, 0.9954], ["S", 0.3662, 0.3001, 0.1246], ["W", 0.8665, 0.9673, 0.0589], ["S", 0.5304, 0.6336, 0.9977], ["S", 0.5331, 0.6358, 0.1249], ["W", 0.7015, 0.1351, 0.0596], ["S", 0.3668, 0.8028, 0.9954], ["S", 0.3659, 0.8017, 0.125], ["W", 0.8674, 0.4694, 0.06], ["S", 0.5339, 0.1346, 0.9954], ["S", 0.5352, 0.135, 0.1242], ["W", 0.0343, 0.8007, 0.0603], ["S", 0.7005, 0.4694, 0.9956], ["S", 0.7003, 0.4683, 0.1247], ["W", 0.0339, 0.3011, 0.0596], ["S", 0.6992, 0.9674, 0.9949], ["S", 0.7013, 0.968, 0.1242], ["O", 0.326, 0.9904, 0.4792], ["O", 0.0459, 0.9863, 0.8618], ["Tm", 0.6708, 0.4496, 0.2757], ["O", 0.9268, 0.218, 0.346], ["Y", 0.146, 0.0272, 0.4395], ["Tm", 0.1828, 0.7157, 0.8488], ["O", 0.8067, 0.4312, 0.6134], ["Tm", 0.2245, 0.0215, 0.8089], ["O", 0.2837, 0.7462, 0.3864], ["O", 0.0297, 0.7999, 0.4383], ["Tm", 0.5565, 0.7513, 0.8241], ["O", 0.9046, 0.0163, 0.7492], ["Tm", 0.9652, 0.4147, 0.2702], ["Y", 0.3036, 0.7711, 0.2955], ["O", 0.5657, 0.9184, 0.6983], ["Y", 0.5859, 0.0927, 0.2858], ["O", 0.3571, 0.5815, 0.5759], ["O", 0.9505, 0.7963, 0.6764], ["Tm", 0.447, 0.3729, 0.4725], ["O", 0.9823, 0.0996, 0.4448], ["Tm", 0.0646, 0.626, 0.4177], ["O", 0.244, 0.9995, 0.7208], ["O", 0.2509, 0.3339, 0.315], ["O", 0.6878, 0.7665, 0.4068], ["O", 0.9652, 0.2901, 0.7982], ["Tm", 0.5828, 0.0621, 0.5177], ["O", 0.2971, 0.3006, 0.5324], ["O", 0.5846, 0.4356, 0.7156], ["Tm", 0.7117, 0.9828, 0.6286], ["Tm", 0.435, 0.963, 0.4096], ["Y", 0.3346, 0.1407, 0.5736], ["O", 0.3502, 0.4971, 0.4417], ["Tm", 0.1437, 0.8196, 0.5299], ["O", 0.5011, 0.8407, 0.4691], ["O", 0.8204, 0.4951, 0.4497], ["Tm", 0.2014, 0.4929, 0.5033], ["O", 0.6635, 0.7443, 0.6392], ["O", 0.6849, 0.7243, 0.8903], ["Tm", 0.959, 0.0967, 0.5316], ["Tm", 0.7354, 0.6481, 0.7137], ["Tm", 0.6915, 0.3311, 0.6889], ["O", 0.0853, 0.3873, 0.6689], ["O", 0.048, 0.4141, 0.4342], ["Tm", 0.7447, 0.4609, 0.5338], ["Tm", 0.8652, 0.8083, 0.5961], ["Y", 0.1901, 0.4431, 0.7475], ["O", 0.0947, 0.0717, 0.3529], ["O", 0.181, 0.5771, 0.2521], ["O", 0.8281, 0.4647, 0.2293], ["O", 0.2644, 0.7305, 0.6832], ["O", 0.8036, 0.1717, 0.2456], ["Tm", 0.3772, 0.27, 0.7113], ["O", 0.5281, 0.8972, 0.5813], ["Tm", 0.0095, 0.1315, 0.8173], ["Tm", 0.7813, 0.9954, 0.3886], ["O", 0.0916, 0.3068, 0.2299], ["Tm", 0.5461, 0.7363, 0.5361], ["O", 0.9606, 0.5117, 0.3437], ["O", 0.8096, 0.9304, 0.3047], ["O", 0.3539, 0.454, 0.6866], ["O", 0.6228, 0.5633, 0.5094], ["O", 0.858, 0.5356, 0.7343], ["Tm", 0.6105, 0.7896, 0.2753], ["Tm", 0.8112, 0.7197, 0.4636], ["O", 0.4126, 0.6418, 0.7615], ["O", 0.4131, 0.6521, 0.3147], ["Y", 0.7443, 0.0807, 0.7499], ["O", 0.4345, 0.2167, 0.806], ["Tm", 0.4362, 0.6871, 0.675], ["O", 0.11, 0.5774, 0.782], ["O", 0.7126, 0.3078, 0.8805], ["O", 0.781, 0.1362, 0.5577], ["Tm", 0.3192, 0.4846, 0.2561], ["O", 0.6821, 0.2341, 0.7719], ["O", 0.2684, 0.928, 0.5985], ["Y", 0.1327, 0.2948, 0.3925], ["Tm", 0.8203, 0.3286, 0.3978], ["O", 0.3714, 0.0041, 0.3288], ["O", 0.3336, 0.2257, 0.408], ["Tm", 0.996, 0.1108, 0.2831], ["Tm", 0.3042, 0.1623, 0.3202], ["O", 0.4837, 0.1855, 0.6544], ["O", 0.9293, 0.0229, 0.6212], ["O", 0.4953, 0.8848, 0.2423], ["O", 0.5606, 0.569, 0.2531], ["O", 0.3519, 0.6637, 0.8747], ["O", 0.635, 0.9756, 0.8263], ["O", 0.7734, 0.1819, 0.6701], ["Y", 0.8795, 0.4298, 0.8102], ["Tm", 0.4634, 0.6965, 0.4004], ["Tm", 0.0737, 0.7075, 0.719], ["Tm", 0.057, 0.026, 0.691], ["O", 0.0641, 0.3224, 0.5543], ["Tm", 0.5556, 0.1153, 0.8429], ["Tm", 0.3852, 0.9554, 0.6698], ["O", 0.9622, 0.6087, 0.8736], ["O", 0.6698, 0.2945, 0.3322], ["O", 0.1867, 0.2104, 0.7671], ["Tm", 0.2383, 0.3746, 0.6133], ["O", 0.091, 0.9953, 0.532], ["O", 0.2296, 0.1856, 0.6424], ["O", 0.5479, 0.2556, 0.5238], ["O", 0.3402, 0.9439, 0.8505], ["O", 0.9087, 0.6865, 0.5421], ["O", 0.5748, 0.9245, 0.3494], ["O", 0.1503, 0.6469, 0.4997], ["O", 0.1609, 0.0706, 0.2475], ["O", 0.7304, 0.7261, 0.7891], ["O", 0.4875, 0.2425, 0.2517], ["Y", 0.8915, 0.7617, 0.8506], ["O", 0.6736, 0.1175, 0.4347], ["O", 0.7794, 0.8644, 0.5256], ["Tm", 0.9185, 0.3221, 0.6125], ["O", 0.0774, 0.8038, 0.7958], ["H", 0.1832, 0.0601, 0.2104], ["H", 0.0538, 0.2955, 0.1935], ["H", 0.7927, 0.1651, 0.2063], ["H", 0.445, 0.2333, 0.2162], ["H", 0.5047, 0.3152, 0.8081], ["H", 0.3491, 0.6203, 0.9093], ["H", 0.7339, 0.3714, 0.9108], ["H", 0.6583, 0.7128, 0.9281]]}, "definitions": "The barrier for holes is the channel's valence edge less the insulator's, and that for electrons is the insulator's conduction edge less the channel's. By our own rule, the glass's valence edge passes over one filled level for every 20 anions, which in oxides usually puts it 0.2 to 0.7 eV under the highest, and with nitrogen can put it further. Its conduction edge passes over up to as many empty levels that are spread over fewer than ten atoms.", "run_times": ["r²SCAN and HSE06 on the channel in our DFT code, 2 runs (3 to 12 atoms): 22 to 28 s each on 16 vCPUs (AMD EPYC, Intel Xeon).", "melt, quench and vibrations of the glass with PET-MAD, 6 runs (100 atoms): 1,908 to 2,593 s each on 4 vCPUs (AMD EPYC).", "r²SCAN relaxation of the glass in our DFT code, 6 runs (100 atoms): 196 to 420 s each on 16 vCPUs (AMD EPYC).", "levels of the glass in our DFT code, once with HSE06 and twice with dielectric-dependent PBE0, 6 runs (100 atoms): 284 to 430 s each on 16 vCPUs (AMD EPYC, Intel Xeon).", "melt and quench of the film with PET-MAD, 16 runs (122 atoms): 1,305 to 2,441 s each on 4 vCPUs (AMD EPYC).", "relaxation of the sheet on the film with PET-MAD and D3, 16 runs (158 atoms): 362 to 677 s each on 4 vCPUs (AMD EPYC, Intel Xeon).", "r²SCAN+rVV10 relaxation of the stack in our DFT code, 16 runs (158 atoms): 66 to 183 s each on 16 vCPUs (AMD EPYC, Intel Xeon)."]}